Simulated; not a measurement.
{"formula": "Ta3N5", "space_group": "Cmcm", "property": "a dopant's or impurity's charge states, levels and formation energy", "of": {"defect": "Hf on Ta's site", "site": ["Ta", "4c", 0, 0.1966, 0.25]}, "series": ["Guests on Ta's site in Ta3N5 (Cmcm)", "Hf on Ta's site in different crystals"], "results": {"r²SCAN": {"method": {"name": "r²SCAN supercell at one k-point, searched from several starting structures in PBEsol, corrected for its size, and set against HSE06's band edges, with the energies of the states that are stable or nearly so from a larger supercell of 160 atoms", "program": "VASP 6.6.1 for the supercells and the alignment of the band edges, and our DFT code for the host's permittivities, gap in HSE06 and competing phases, with our own scripts for the search, the relaxations and the size correction", "known_error": "As it's run here, against 33 measured levels of 4d and 5d metals on a site (21 in Si or Ge), this method was 0.18 eV off on average, or 14% of the gap (35% at worst), and mostly too high, where guessing mid-gap is 26% off. Any that it didn't find in the gap (5) count as at its edge. That passed our mark. As it's run here, 23 levels of single acceptors were 0.20 eV from measured ones on average, or 48% of their mean depth, and mostly too deep. It gave no value for 1 more, which may be the harder ones. The tests of the method as it's run here weren't blind: the calculation, and our rules for which values count, were refined after results on those cases had been seen, though nothing was fitted to them. With earlier builds and no larger supercell, a blind test missed our pass mark on 15 acceptors, whose depths were 0.20 eV from measured ones on average (75% of the mean depth), and mostly too large. Formation energies were checked only for 8 interstitial 3d metals in Si, and were 0.43 eV (16%) from measured ones on average, and mostly too low.", "formation_energies": "They are VASP's, all raised by 0.22 eV, which is our DFT code's difference from it on single points at a charge of −1, each with its own elements. That is because VASP's PAW files here are lighter."}, "values": {"host_band_gap_in_HSE06_eV": 2.27, "stable_charges": [3, -1], "transition_levels": [{"charges": "+3/-1", "above_valence_band_eV": 0.65, "below_conduction_band_eV": 1.62}], "formation_energy_with_fermi_level_at_valence_band_top_eV": {"+3": -0.6, "+2": 0.35, "+1": 1.61, "-1": 1.99}, "formation_energy_with_fermi_level_in_mid_gap_eV": 0.85, "growth_for_these_energies": {"chemical_potentials_from_elements_at_0_K_eV": {"Hf": -3.22, "Ta": -1.74}, "in_equilibrium_with": ["solid Ta₃N₄ (structure from our own calculations)", "solid HfTaN₃ (structure from our own calculations)"]}}, "bader_charges": {"method": "Bader's partition of r²SCAN's density in our DFT code, on VASP's structures and spins, in units of e. They are usually much smaller than formal charges.", "by_the_cell's_charge": {"+3": {"guest": 2.41, "atom_that_it_replaces": 2.73, "nearest_neighbours": [{"element": "N", "count": 6, "mean_charge": -1.34, "in_the_perfect_crystal": -1.63}]}, "−1": {"guest": 2.49, "atom_that_it_replaces": 2.73, "nearest_neighbours": [{"element": "N", "count": 6, "mean_charge": -1.65, "in_the_perfect_crystal": -1.63}]}}}, "second_code": {"method": "Our DFT code repeated the stable states in r²SCAN as single points on VASP's structures and spins, with its own PAW files and its own energies of the elements. It then searched each for a lower electronic state, with the spin free and the atoms held. The structures, the band edges, any change in a larger supercell and any hydrogen-like estimate are taken from the first calculation, so those aren't checked.", "levels_above_valence_band": {"(+3/−1)": {"VASP_eV": 0.65, "dft_eV": 0.67, "difference_as_percent_of_the_gap": 1.0}}, "formation_energy_from_the_elements_in_mid_gap": {"dft_eV": -0.62, "difference_as_percent": 25.8}, "search_by_charge": {"+3": "It found no state more than 0.05 eV lower.", "−1": "It found no state more than 0.05 eV lower."}}}, "HSE06": {"method": {"name": "HSE06 supercell at one k-point, with the atoms relaxed from where r²SCAN left them after a search in PBEsol, and corrected for its size, with r²SCAN's changes of energy in a larger supercell of 160 atoms", "program": "Our DFT code, after the semilocal runs in VASP 6.6.1, with our own scripts for the search, the relaxations and the size correction", "known_error": "As it's run here, against 33 measured levels of 4d and 5d metals on a site (21 in Si or Ge), this method was 0.12 eV off on average, or 10% of the gap (32% at worst), and mostly too high, where guessing mid-gap is 26% off. Any that it didn't find in the gap (6) count as at its edge. That passed our mark. As it's run here, 22 levels of single acceptors were 0.12 eV from measured ones on average, or 29% of their mean depth. It gave no value for 2 more, which may be the harder ones. The tests of the method as it's run here weren't blind: the calculation, and our rules for which values count, were refined after results on those cases had been seen, though nothing was fitted to them."}, "values": {"host_band_gap_eV": 2.27, "stable_charges": [3, -1], "transition_levels": [{"charges": "+3/-1", "above_valence_band_eV": 0.76, "below_conduction_band_eV": 1.51}]}}, "DD-RSH-CAM": {"method": {"name": "DD-RSH-CAM supercell at one k-point, with the atoms relaxed from where r²SCAN left them after a search in PBEsol, and corrected for its size, with r²SCAN's changes of energy in a larger supercell of 160 atoms", "program": "Our DFT code, after the semilocal runs in VASP 6.6.1, with our own scripts for the search, the relaxations and the size correction", "known_error": "As it's run here, against 31 measured levels of 4d and 5d metals on a site (21 in Si or Ge), this method was 0.17 eV off on average, or 13% of the gap (32% at worst), and mostly too high, where guessing mid-gap is 25% off. Any that it didn't find in the gap (6) count as at its edge. That passed our mark. It gave no value for 2 more. As it's run here, 20 levels of single acceptors were 0.53 eV from measured ones on average, or 122% of their mean depth, and mostly too deep. We count that as a miss. It gave no value for 4 more, which may be the harder ones. The tests of the method as it's run here weren't blind: the calculation, and our rules for which values count, were refined after results on those cases had been seen, though nothing was fitted to them."}, "values": {"host_band_gap_eV": 2.31, "stable_charges": [3, -1], "transition_levels": [{"charges": "+3/-1", "above_valence_band_eV": 0.84, "below_conduction_band_eV": 1.47}]}}}, "formation_energy_from_the_elements_in_mid_gap": {"about": "The guest comes from its element at 0 K, and any atom that it replaces returns to its own, so no compound limits their chemical potentials. The Fermi level is in the middle of HSE06's gap, and each method has its own lowest charge there. The elements have r²SCAN's structures and magnetic orders in each method, but for weak moments and moves worth under 0.05 eV, and any change that r²SCAN found in a larger supercell is added in each. Unless it's noted otherwise, the r²SCAN and rev-vdW-DF2 values are VASP's, shifted by our DFT code's difference from it on single points in r²SCAN. The HSE06 value comes from the same code and supercells as its levels, with no dispersion forces. The rev-vdW-DF2 value comes from single points in VASP on r²SCAN's structures and spins, at each charge within 0.5 eV of the lowest in r²SCAN. HSE06's and rev-vdW-DF2's formation energies haven't been checked against measurements. HSE06's value rests on elemental Hf and Ta, and a hybrid is poorly suited to a metal with partly filled d bands. The shift of VASP's values is 0.22 eV upwards.", "r²SCAN": {"program": "VASP, shifted towards our DFT code", "charge": -1, "energy_eV": -0.62}, "HSE06": {"program": "our DFT code", "charge": -1, "energy_eV": -0.52, "by_charge_with_fermi_level_at_valence_band_top_eV": {"+3": -2.43, "−1": 0.61}}, "rev-vdW-DF2": {"program": "VASP, shifted towards our DFT code", "charge": -1, "energy_eV": -0.62}, "agreement": {"on_the_sign": "they agree", "spread_eV": 0.1, "spread_as_percent_of_the_mean_size": 17}}, "explaining_quantities": {"about": "These are for the first supercell, and the charges that came out stable, except those whose energy is only an estimate. Each functional relaxes from the last one's structure, and stops once it's predicted to gain under 8 meV more (16 in r²SCAN, after its first step), so distances may be a few hundredths of an Å off its own minimum, or still the last one's. One k-point can split bonds that should be equal, by as much as 6% for a soft centre in a narrow gap, and so a splitting of that size doesn't show a real distortion. A guest's move off its site may be false too. Orbitals are Kohn–Sham ones at the supercell's one k-point, which misses the band edges, and count from that functional's own valence-band top with no correction for the cell's charge, so they aren't transition levels. The nearest atoms needn't all be bonded.", "host_band_edges_on_r²SCAN's_structure_with_the_mean_potentials_aligned": {"r²SCAN": {"valence_band_top_eV": 0.0, "conduction_band_bottom_eV": 1.58}, "HSE06": {"valence_band_top_eV": -0.42, "conduction_band_bottom_eV": 1.85}}, "host_static_permittivity_in_r²SCAN_principal_values": [33.6, 38.1, 57.0], "r²SCAN": {"moments_and_shares": "within VASP's atomic spheres", "nearest_atoms_of_the_replaced_atom_Å": {"N": [2.04, 2.05, 2.05, 2.06, 2.14, 2.14]}, "by_charge": {"+3": {"nearest_atoms_Å": {"N": [2.08, 2.08, 2.12, 2.12, 2.14, 2.15]}, "guest_off_its_site_Å": 0.16, "largest_move_of_a_host_atom_Å": 0.81, "the_cell's_moment_μB": 0, "highest_filled_orbital": {"eV": -0.15, "percent_on_the_guest": 8}, "lowest_empty_orbital": {"eV": 0.97, "percent_on_the_guest": 2}}, "-1": {"no_atom_moved_in_this_functional": true, "nearest_atoms_Å": {"N": [2.1, 2.11, 2.12, 2.12, 2.2, 2.2]}, "guest_off_its_site_Å": 0.01, "largest_move_of_a_host_atom_Å": 0.09, "the_cell's_moment_μB": 0, "highest_filled_orbital": {"eV": -0.22, "percent_on_the_guest": 0}, "lowest_empty_orbital": {"eV": 2.11, "percent_on_the_guest": 0}}}}, "HSE06": {"moments_and_shares": "Hirshfeld's and Voronoi's, in our DFT code", "nearest_atoms_of_the_replaced_atom_Å": {"N": [2.04, 2.05, 2.05, 2.06, 2.14, 2.14]}, "by_charge": {"+3": {"nearest_atoms_Å": {"N": [2.09, 2.1, 2.12, 2.12, 2.15, 2.15]}, "guest_off_its_site_Å": 0.16, "largest_move_of_a_host_atom_Å": 0.83, "the_cell's_moment_μB": 0, "highest_filled_orbital": {"eV": -0.12, "percent_on_the_guest": 5}, "lowest_empty_orbital": {"eV": 2.1, "percent_on_the_guest": 2}}, "-1": {"nearest_atoms_Å": {"N": [2.12, 2.12, 2.14, 2.14, 2.21, 2.21]}, "guest_off_its_site_Å": 0.01, "largest_move_of_a_host_atom_Å": 0.1, "the_cell's_moment_μB": 0, "highest_filled_orbital": {"eV": -0.25, "percent_on_the_guest": 0}, "lowest_empty_orbital": {"eV": 2.83, "percent_on_the_guest": 0}}}}, "DD-RSH-CAM": {"moments_and_shares": "Hirshfeld's and Voronoi's, in our DFT code", "nearest_atoms_of_the_replaced_atom_Å": {"N": [2.04, 2.05, 2.05, 2.06, 2.14, 2.14]}, "by_charge": {"+3": {"nearest_atoms_Å": {"N": [2.09, 2.1, 2.13, 2.13, 2.15, 2.15]}, "guest_off_its_site_Å": 0.16, "largest_move_of_a_host_atom_Å": 0.84, "the_cell's_moment_μB": 0, "highest_filled_orbital": {"eV": -0.08, "percent_on_the_guest": 6}, "lowest_empty_orbital": {"eV": 2.22, "percent_on_the_guest": 2}}, "-1": {"nearest_atoms_Å": {"N": [2.12, 2.12, 2.14, 2.14, 2.21, 2.21]}, "guest_off_its_site_Å": 0.01, "largest_move_of_a_host_atom_Å": 0.11, "the_cell's_moment_μB": 0, "highest_filled_orbital": {"eV": -0.25, "percent_on_the_guest": 0}, "lowest_empty_orbital": {"eV": 2.86, "percent_on_the_guest": 0}}}}}, "structure": {"host": {"relaxed_in": "r²SCAN", "relaxed_by": "our DFT code", "cell": {"a": 3.872, "b": 10.262, "c": 10.298}, "sites": [["Ta", "4c", 0, 0.1966, 0.25], ["Ta", "8f", 0, 0.1334, 0.56], ["N", "4c", 0, 0.763, 0.25], ["N", "8f", 0, 0.047, 0.1187], ["N", "8f", 0, 0.3079, 0.0741]], "starting_structure": "a measured one from the Crystallography Open Database"}, "defect_in_r²SCAN": {"supercell_vectors_Å": [[0.0, -10.262, 0.0], [0.0, 0.0, 10.298], [-9.681, -5.131, 0.0]], "the_16_nearest_atoms_from_the_guest_by_charge_Å": {"+3": [["N", 1.98, 0.63, 0.0], ["N", -1.98, 0.65, 0.0], ["N", 0.0, 0.84, -1.94], ["N", 0.0, 0.84, 1.94], ["N", -0.01, -2.05, -0.64], ["N", 0.0, -2.05, 0.63], ["Ta", -1.97, 1.56, -1.95], ["Ta", -1.97, 1.56, 1.95], ["Ta", 1.98, 1.55, 1.96], ["Ta", 1.98, 1.55, -1.96], ["Ta", 0.0, -0.63, 3.41], ["Ta", 0.0, -0.64, -3.41], ["Ta", 3.88, -0.15, 0.0], ["Ta", -3.89, -0.15, 0.0], ["N", -1.97, -0.23, -3.37], ["N", -1.97, -0.23, 3.38]], "-1": [["N", 0.01, -1.57, -1.4], ["N", 0.01, -1.58, 1.4], ["N", -1.99, 0.74, 0.0], ["N", 1.99, 0.74, 0.0], ["N", 0.0, 1.16, 1.86], ["N", 0.01, 1.16, -1.87], ["Ta", -1.92, 1.72, -1.94], ["Ta", -1.93, 1.73, 1.95], ["Ta", 1.94, 1.73, 1.95], ["Ta", 1.94, 1.73, -1.95], ["Ta", 0.01, -0.68, 3.19], ["Ta", 0.01, -0.68, -3.19], ["N", -1.93, -0.06, -3.34], ["N", -1.93, -0.07, 3.34], ["N", 1.95, -0.07, -3.34], ["N", 1.95, -0.06, 3.34]]}}}, "notes": {"on all the methods": ["Charges from +3 to −1 were calculated, in a supercell of 80 atoms whose images lie 10.3 Å apart. There, at one mean-value k-point, away from Γ, VASP relaxed 78 defect structures with PBEsol, and then, with r²SCAN, the best at each charge that the defect held. A relaxation stops, often at its first step in the second functional, once it is predicted to gain under 4 meV more in the first or 8 meV in the second (16 after its first step), and that gain is counted. One that runs out of steps may have up to 50 meV left. The size correction (after Kumagai and Oba) uses a static permittivity of 34 to 57 by axis. Of the structures in PBEsol, 28 began from random distortions on the reported site, at charges of +3, +2 and −1, and 20 of these came to no usable end. Where PBEsol left other forms near the best there, the lowest few were relaxed in r²SCAN too. That stage found no clearly lower state that is counted. Each of two sites of Ta had its own search through the charges. The numbers here are for the site Ta1, on which the defect costs least in r²SCAN, to within 0.05 eV, at a charge of +3.", "The levels on the other site are only for information, and are from r²SCAN's energies in the first supercell, counted from HSE06's valence-band top. On Ta2 it costs 0.17 eV more in mid-gap, and has (0/−1) shallow, under 0.01 eV from the valence-band top by a hydrogen-like model.", "This Hf has no valence electron left to give once the defect's charge is −1, so at +3 the further holes are on the host's atoms.", "Only the nearest neighbours are listed, so longer bonds may be left out.", "An element's sites are numbered in the order in which the structure lists them.", "Every value leaves out spin–orbit coupling, which in r²SCAN hardly changes the host's gap. It is strong in the 5d shell of Hf, so any level or spin that involves that shell is less sure.", "The host was relaxed with its symmetry kept. On a coarser k-mesh that both codes took, VASP's gap with the supercell's PAW files differs from our DFT code's in HSE06 by −0.074 eV (−3.2%), and in DD-RSH-CAM by −0.147 eV (−6.4%). The conduction-band bottom is set by our DFT code's gap, so depths below it from VASP's cells would change by as much against VASP's own.", "DD-RSH-CAM's share of exact exchange comes from the electronic permittivity in r²SCAN, and wasn't made self-consistent. Fitted to the screening in the random-phase approximation on r²SCAN's bands, its inverse range is 1.43 Å⁻¹.", "The search can still miss a lower structure. In 91 settled defects of a random sample, twelve further random starting structures at each charge that they held lowered the least energy at some Fermi level by over 0.1 eV in 11, in r²SCAN's first supercell. The median of those falls was 0.4 eV (17% of the gap), and the largest 1.9 eV. Counting unstable charges too, 27 of 424 states fell by over 0.1 eV. This record's values include no such further random structures.", "To scale any error here, 0.1 eV is 4.4% of this crystal's gap in HSE06. The tests and other runs of ours that the methods' notes cite mostly used earlier builds of the programs."], "on r²SCAN": ["Aligned by the mean electrostatic potential, HSE06's valence-band top lies 0.42 eV below r²SCAN's, and its conduction-band bottom 0.26 eV above r²SCAN's, whose gap is 1.58 eV with the supercell's settings. Unless it is said below, a deep level stays put while those edges move, so its depth changes by that edge's shift.", "With r²SCAN, VASP also relaxed the states that are stable or nearly so in a larger supercell, of 160 atoms whose images lie 12.9 Å apart, and corrected them likewise. That changed their energies by −0.43 eV at +3, −0.37 eV at +2, −0.32 eV at +1, −0.19 eV at 0 and 0.00 eV at −1. The results include those changes, while the structures are the first cell's. Any other charge takes the change of the nearest one that was repeated. Counting from the valence-band top, the first cell alone gave (+3/−1) at 0.54 eV. A still larger cell might move (+3/−1) by up to as much again, either way.", "The level (+3/−1) takes more than one electron at once (negative U), and there the charge +2 lies 0.31 eV higher, +1 lies 0.92 eV higher and 0 lies 0.64 eV higher by a hydrogen-like estimate.", "At a charge of −1, it has 6 N at 2.10 to 2.20 Å, where Ta had 6 N at 2.05 to 2.14 Å. At a charge of +3, it has 6 N at 2.08 to 2.15 Å, where Ta had 6 N at 2.05 to 2.14 Å, and 2 N atoms have moved 0.8 Å off their sites, and two N have formed a bond of 1.27 Å.", "By these energies the crystal can't form from N₂ at 1000 K and 1 bar (−1.03 eV for N), so the growth that needs the least of that gas is taken, whether or not it is the best.", "Where Hf has a partly filled d or f shell, its levels are less sure, since r²SCAN misplaces such a shell.", "With the Fermi level less than 0.20 eV above the valence-band top, or less than 0.28 eV below the conduction-band bottom, its energy is below zero, so it would form until it had pushed the Fermi level back.", "The chemical potentials rest on energies at 0 K in r²SCAN, by our DFT code, of the elements, the host and any competing phases, each relaxed within its symmetry and searched for lower magnetic states in small cells. Those phases were picked from lists of known and predicted crystals by earlier calculations and learned potentials' estimates, so one may have been missed. Unmeasured cells that seem to be only the host with a little of the guest weren't counted.", "The potentials depend on a compound of which our lists have no measured structure. If it isn't really so stable, the defect would usually cost less."], "on HSE06": ["Our DFT code then relaxed the perfect cell and five of the defect's structures in HSE06, on the same lattice. The perfect cell's atoms moved by up to 0.01 Å, which gained 0.03 eV, and the defect's structures were given the same moves beforehand. The valence-band top and the gap of 2.27 eV are HSE06's by our DFT code for the crystal's own cell, whose atoms were relaxed likewise, but on a k-mesh and with its symmetry kept. That hardly changed the gap.", "At each structure's end our DFT code searched for a lower electronic state, with the net spin free. The atoms were held in that search, so it can miss a state that is lower only once they have moved. For the states that count it found none more than 0.03 eV lower.", "With r²SCAN, VASP also relaxed the states that are stable or nearly so in a larger supercell, of 160 atoms whose images lie 12.9 Å apart, and corrected them likewise. That changed their energies by −0.43 eV at +3, −0.37 eV at +2, −0.32 eV at +1, −0.19 eV at 0 and 0.00 eV at −1. HSE06 wasn't run in that cell, and its energies at those charges are given the same changes. A still larger cell might move a level by up to as much again, either way. Any other charge takes the change of the nearest one that was repeated.", "As the Fermi level rises through the gap, the defect's charge goes from +3 to −1. (+3/−1) lies 0.76 eV above the valence-band top and 1.51 eV below the conduction-band bottom. It takes more than one electron at once (negative U), and there the charge +2 lies 0.36 eV higher, +1 lies 0.96 eV higher and 0 lies 0.76 eV higher by a hydrogen-like estimate.", "Counting from the valence-band top, the study from r²SCAN's energies, in the same gap, has (+3/−1) at 0.65 eV.", "At a charge of −1, it has 6 N at 2.12 to 2.21 Å, where Ta had 6 N at 2.05 to 2.14 Å. At a charge of +3, it has 6 N at 2.09 to 2.15 Å, where Ta had 6 N at 2.05 to 2.14 Å, and 2 N atoms have moved 0.8 Å off their sites, and two N have formed a bond of 1.23 Å.", "The defect's own relaxation in HSE06 gained 0.09 eV at +3, 0.07 eV at +2, 0.02 eV at +1, 0.02 eV at 0 and 0.01 eV at −1.", "Where Hf has a partly filled d or f shell, its levels are less sure, since its starting structures and spins come from semilocal functionals, and a hybrid too can misplace such a shell."], "on DD-RSH-CAM": ["Our DFT code then relaxed the perfect cell and five of the defect's structures in DD-RSH-CAM, on the same lattice. The perfect cell's atoms moved by up to 0.01 Å, which gained 0.04 eV, and the defect's structures were given the same moves beforehand. The valence-band top and the gap of 2.31 eV are DD-RSH-CAM's by our DFT code for the crystal's own cell, whose atoms were relaxed likewise, but on a k-mesh and with its symmetry kept. That widened the gap by 0.01 eV. DD-RSH-CAM's share of exact exchange falls from 100% at short range to 11% at long range, which is the inverse of the crystal's electronic permittivity, and is half way between at 0.3 Å. Where a band edge is made of d levels whose shell isn't full, DD-RSH-CAM's gap can be far too wide: by 1 to 3 eV in the monoxides from MnO to NiO (Liu et al., 2020, J. Phys.: Condens. Matter 32, 015502). In our tests it is 0.7 eV too wide in TiO₂, whose shell is empty, and in LiCoO₂, whose cobalt has no moment, it is 6.5 eV where HSE06 gives 4.2.", "At each structure's end our DFT code searched for a lower electronic state, with the net spin free. The atoms were held in that search, so it can miss a state that is lower only once they have moved. For the states that count it found none more than 0.03 eV lower.", "With r²SCAN, VASP also relaxed the states that are stable or nearly so in a larger supercell, of 160 atoms whose images lie 12.9 Å apart, and corrected them likewise. That changed their energies by −0.43 eV at +3, −0.37 eV at +2, −0.32 eV at +1, −0.19 eV at 0 and 0.00 eV at −1. DD-RSH-CAM wasn't run in that cell, and its energies at those charges are given the same changes. A still larger cell might move a level by up to as much again, either way. Any other charge takes the change of the nearest one that was repeated.", "As the Fermi level rises through the gap, the defect's charge goes from +3 to −1. (+3/−1) lies 0.84 eV above the valence-band top and 1.47 eV below the conduction-band bottom. It takes more than one electron at once (negative U), and there the charge +2 lies 0.37 eV higher, +1 lies 0.99 eV higher and 0 lies 0.84 eV higher by a hydrogen-like estimate.", "Counting from the valence-band top, the study from r²SCAN's energies, in HSE06's gap of 2.3 eV, has (+3/−1) at 0.65 eV. That puts (+3/−1) 1.62 eV below HSE06's conduction-band bottom.", "At a charge of −1, it has 6 N at 2.12 to 2.21 Å, where Ta had 6 N at 2.05 to 2.14 Å. At a charge of +3, it has 6 N at 2.09 to 2.15 Å, where Ta had 6 N at 2.05 to 2.14 Å, and 2 N atoms have moved 0.8 Å off their sites, and two N have formed a bond of 1.22 Å.", "The defect's own relaxation in DD-RSH-CAM gained 0.12 eV at +3, 0.09 eV at +2, 0.04 eV at +1, 0.02 eV at 0 and 0.01 eV at −1.", "Where Hf has a partly filled d or f shell, its levels are less sure, since its starting structures and spins come from semilocal functionals, and a hybrid too can misplace such a shell."]}, "run_times": ["HSE06 single point, with a search for lower states, in our DFT code (80 atoms): 618 s on 8 vCPUs (AMD EPYC).", "HSE06 relaxation, with a search for lower states, in our DFT code, 6 runs (80 atoms): 414 to 3,400 s each on 8 vCPUs (AMD EPYC, Intel Xeon).", "HSE06 band edges of the host in our DFT code (16 atoms): 33 s on 16 vCPUs (AMD EPYC).", "HSE06 relaxation of the host's own cell in our DFT code (16 atoms): 104 s on 8 vCPUs (AMD EPYC).", "HSE06 band edges of the host in our DFT code (16 atoms): 78 s on 8 vCPUs (AMD EPYC).", "DD-RSH-CAM single point, with a search for lower states, in our DFT code (80 atoms): 937 s on 8 vCPUs (AMD EPYC).", "DD-RSH-CAM relaxation, with a search for lower states, in our DFT code, 6 runs (80 atoms): 778 to 4,999 s each on 8 vCPUs (AMD EPYC).", "DD-RSH-CAM band edges of the host in our DFT code (16 atoms): 43 s on 16 vCPUs (AMD EPYC).", "DD-RSH-CAM relaxation of the host's own cell in our DFT code (16 atoms): 138 s on 8 vCPUs (AMD EPYC).", "DD-RSH-CAM band edges of the host in our DFT code (16 atoms): 245 s on 8 vCPUs (Intel Xeon).", "HSE06 single point of a reference in our DFT code, 2 runs (1 to 2 atoms): 34 to 78 s each on 8 vCPUs (AMD EPYC).", "r²SCAN single point, with a search for lower states, in our DFT code, 3 runs (80 atoms): 58 to 182 s each on 8 vCPUs (AMD EPYC).", "r²SCAN single point of a reference in our DFT code, 2 runs (1 to 2 atoms): 5 to 11 s each on 8 vCPUs (AMD EPYC)."]}